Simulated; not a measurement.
{"formula": "C28H30MnN4O8", "space_group": "P-1", "property": "refractive index and optical absorption", "method": {"name": "r²SCAN+rVV10 by independent particles, moved to HSE06's gap, without excitons, local fields, phonons or spin–orbit coupling", "program": "dft", "known_error": "We have no test on magnets, and in our tests on 54 other crystals with direct gaps over 1.2 eV, it missed the refractive index measured below the gap by 3% on average."}, "notes": ["The onsets share the error of HSE06's gap. In our tests on eight chalcogenides of divalent manganese, HSE06 missed the measured gap by 0.3 eV on average, and was about 1 eV too narrow in the one oxide.", "Coordinates of k are in the reciprocal axes of the conventional cell.", "The remaining notes are on the crystal's structure and ground state.", "Without a U, the gap in r²SCAN+rVV10 of a compound with moments on an open d shell can be several times too narrow.", "r²SCAN+rVV10 can choose the wrong magnetic order, or give one to a crystal that really has none."], "caution": "Some of these results are doubtful; see the notes after them.", "structure": {"cell": {"a": 7.217, "b": 10.172, "c": 10.338, "alpha": 65.85, "beta": 76.7, "gamma": 70.86}, "sites": [["N", "2i", 0.147, 0.5048, 0.124], ["N", "2i", 0.2128, 0.8388, 0.8985], ["H", "2i", -0.0046, 0.2854, 0.4982], ["H", "2i", -0.0016, 0.8575, 0.7867], ["H", "2i", 0.0139, 0.5535, 0.0835], ["H", "2i", 0.0936, 0.0898, 0.5437], ["H", "2i", 0.1793, 0.2144, 0.3804], ["H", "2i", 0.1867, 0.5569, 0.1758], ["H", "2i", 0.1809, 0.4387, 0.5182], ["H", "2i", 0.213, 0.1923, 0.8148], ["H", "2i", 0.2278, 0.2018, 0.9581], ["H", "2i", 0.2134, 0.6761, 0.6732], ["H", "2i", 0.3056, 0.0209, 0.2685], ["H", "2i", 0.4283, 0.9676, 0.6253], ["H", "2i", 0.4468, 0.8096, 0.9992], ["H", "2i", 0.4487, 0.4481, 0.6245], ["H", "2i", 0.4404, 0.4467, 0.2674], ["Mn", "1a", 0, 0, 0], ["C", "2i", 0.1296, 0.1972, 0.4932], ["C", "2i", 0.1501, 0.802, 0.8086], ["C", "2i", 0.2461, 0.7776, 0.2547], ["C", "2i", 0.2667, 0.3942, 0.084], ["C", "2i", 0.2706, 0.7016, 0.7459], ["C", "2i", 0.2867, 0.2023, 0.5625], ["C", "2i", 0.2932, 0.3373, 0.5648], ["C", "2i", 0.3992, 0.776, 0.928], ["C", "2i", 0.4334, 0.0736, 0.6235], ["C", "2i", 0.4077, 0.7849, 0.3187], ["C", "2i", 0.4163, 0.9201, 0.3181], ["C", "2i", 0.4442, 0.3434, 0.6231], ["C", "2i", 0.4637, 0.6345, 0.7783], ["C", "2i", 0.4698, 0.3277, 0.1284], ["O", "2i", 0.1312, 0.9017, 0.1892], ["O", "2i", 0.2108, 0.1364, 0.9163], ["O", "2i", 0.2126, 0.3452, 0.0099], ["O", "2i", 0.2339, 0.6519, 0.2703]], "relaxed_in": "r²SCAN+rVV10", "starting_structure": "a measured one from the Crystallography Open Database"}, "values": {"refractive_index_at_long_wavelengths": 1.71, "electronic_permittivity": 2.92, "refractive_index_at_589_nm": 1.74, "refractive_index_at_589_nm_by_polarisation": {"at 51° from c": 1.53, "at 24° from b": 1.8, "at 28° from a": 1.87}, "birefringence_at_long_wavelengths": 0.31, "birefringence_at_589_nm": 0.34, "abbe_number": 28, "onset_of_direct_absorption_at_1_per_μm_eV": 3.58, "onset_above_band_gap_eV": 0.81, "onset_of_direct_absorption_at_10_per_μm_eV": 5.68, "direct_absorption_at_589_nm_per_μm": 0, "efficiency_of_an_ideal_solar_cell_0.5_μm_thick_by_direct_absorption_percent": 1.4}, "ground_state": {"method": "r²SCAN+rVV10", "program": "dft", "energy_above_hull_meV_per_atom": 147, "magnetic_order": "ferromagnetic", "kind_of_order_is_decided_in_this_method": false}, "notes_on_the_results": {"notes": ["Every transition is moved up by 1.62 eV, which makes the least direct gap 2.82 eV, as in HSE06. The band gap in HSE06 is 2.77 eV, and without a phonon or the flip of a spin nothing is absorbed between the two.", "The transition across r²SCAN+rVV10's least direct gap, at the zone-boundary point k = (0, 0, 0.5), is forbidden or nearly so: its Kane energy 2|p|²/m is under 0.01 eV. The first transition at that point whose mean Kane energy is 1 eV or more lies 2.91 eV higher.", "Direct absorption that is under 1 per μm, but can still matter in a thick piece, begins at the least direct gap of 2.82 eV.", "Some polarisation reaches 1 per μm at 3.01 eV, but from 4.03 to 4.51 eV none does, and only at 5.27 eV do they all. The first polarisation lies at 58° from c and the last at 39° from b, 72° apart. In between, the strongest absorption falls back to 0.00 per μm, at 4.09 eV.", "Up to 10 eV, the mean ε₂, smoothed by 0.1 eV, has peaks of 0.21 at 3.9 eV, 5.1 at 6.2 eV, 4.5 at 6.9 eV and 1.6 at 8.8 eV.", "Sunlight (AM1.5G) offers 3.3 mA/cm² above the band gap of 2.77 eV, of which a film 500 nm thick on a mirror, with no reflection at its front, absorbs 0.6. With only the radiative loss of a perfect absorber with that gap, a film's efficiency would be 1.4%. That is as uncertain as the absorption near the edge.", "The shift exceeds the gap that it corrects, so the strength of the absorption near the edge is uncertain. Where that absorption is strong, the index is uncertain too, even at long wavelengths. In a magnet one shift for all transitions is crude, and those within an ion's own shell, which colour many such crystals, are missing.", "A weaker band lies below the main absorption, and the onset at 1 per μm may be either's.", "The remaining notes are on the crystal's structure and ground state.", "The magnetic order is undecided, since the lowest states are too close to rank with confidence. The spins lie 7.2 Å or more apart and hardly couple, so they would be paramagnetic at all but the lowest temperatures."]}, "run_times": {"this_property": ["HSE06 single point with band energies (71 atoms, 12 k-points, bands at 6 k-points, spin-polarised): 2.1 min on 32 vCPUs (Intel Xeon).", "r²SCAN+rVV10 single point with independent-particle optics (71 atoms, 96 k-points, 48-point k-mesh for the optics, 283 bands, k·p interpolation between the k-points, spin-polarised): 2.5 min on 16 vCPUs (AMD EPYC).", "r²SCAN+rVV10 single point with independent-particle optics (71 atoms, 96 k-points, 1 k-point for the optics, 89 empty bands, spin-polarised): 3.5 min on 16 vCPUs (AMD EPYC).", "Together these used 2.7 vCPU-hours."]}}